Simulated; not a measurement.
{"formula": "CaRh4O8", "space_group": "R-3m", "property": "magnetic ground state among collinear orders", "method": {"name": "r²SCAN", "program": "dft", "known_error": "On oxides and halides that come out as metals without a U in our tests, it told rightly whether a magnet has a net moment or is an antiferromagnet in 25 of 44, and gave moments to 32 of 38 that have no magnetic order. Its competing phases and elements may have used any of our builds. Put on one zero, their energies agreed within 0.13 meV per atom in nine of ten, but about one magnetic run in fifty ended in another state."}, "values": {"magnetic_order": "none", "kind_of_order_is_decided_in_this_method": true, "net_moment_μB_per_formula_unit": 0.0}, "structure": {"cell": {"a": 6.118, "c": 15.831}, "sites": [["Ca", "3a", 0, 0, 0], ["Rh", "3b", 0, 0, 0.5], ["Rh", "9d", 0.5, 0, 0.5], ["O", "6c", 0, 0, 0.2227], ["O", "18h", 0.1664, 0.8336, 0.103]], "relaxed_in": "r²SCAN", "starting_structure": "a calculated one from the Alexandria database"}, "ground_state": {"method": "r²SCAN", "program": "dft", "energy_above_hull_meV_per_atom": 85}, "notes_on_the_results": {"notes": ["No lower state came from starting with parallel or opposed spins."]}}